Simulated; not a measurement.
{"formula": "LiBr·H2O", "space_group": "Cmcm", "property": "effective masses", "method": {"name": "r²SCAN without spin–orbit coupling or phonons, as the bare bands' conductivity masses, averaged over each edge's carriers at 300 K", "program": "The DFT code and BoltzTraP2 26.3.1", "known_error": "In our tests against HSE06 with spin–orbit coupling, r²SCAN's mean masses were 8% off for the electrons of 12 semiconductors and 13% off for the holes of nine, which were mostly too light."}, "notes": ["A carrier's mass is the harmonic mean over directions.", "The distance to the next band is the least at one k-point, among the states within 0.1 eV of the edge.", "Coordinates of k are in the reciprocal axes of the conventional cell.", "The remaining notes are on the crystal's structure and ground state.", "The gap in r²SCAN is typically 20 to 30% too narrow, by our tests."], "structure": {"cell": {"a": 8.062, "b": 7.97, "c": 7.898}, "sites": [["Li", "4a", 0, 0, 0], ["Li", "4c", 0, 0.3068, 0.25], ["O", "8f", 0, 0.2573, -0.0013], ["H", "16h", 0.0946, 0.3056, 0.5614], ["Br", "8g", 0.2432, 0.0258, 0.25]], "relaxed_in": "r²SCAN", "starting_structure": "a measured one from the Crystallography Open Database"}, "values": {"electron_mass_mₑ": 0.4, "electron_masses_by_direction_mₑ": {"along b": 0.37, "along c": 0.39, "along a": 0.47}, "electron_density_of_states_mass_mₑ": 0.4, "effective_density_of_conduction_states_at_300_K_per_cm3": 6.3e+18, "conduction_bottom_at": "Γ", "distance_to_the_next_conduction_band_eV": 1.66, "hole_mass_mₑ": 1.5, "hole_masses_by_direction_mₑ": {"along b": 0.78, "along c": 1.9, "along a": 5.1}, "hole_density_of_states_mass_mₑ": 3.9, "effective_density_of_valence_states_at_300_K_per_cm3": 1.9e+20, "valence_top_at": "near k = (1, 0, 0.11)", "distance_to_the_next_valence_band_eV": 0.0}, "ground_state": {"method": "r²SCAN", "program": "dft", "energy_above_hull_meV_per_atom": 0, "magnetic_order": "none"}, "run_times": {"this_property": ["r²SCAN single point with band energies, 6 runs (20 atoms, 32 k-points): from 5 s (bands at 50 k-points) to 13 s (bands at 320 k-points) on 16 vCPUs, summing to 46 s.", "r²SCAN single point with band energies (20 atoms, 32 k-points, bands at 1 k-point): 5 s on 4 vCPUs (AMD EPYC).", "BoltzTraP2, band interpolation and Boltzmann transport (20 atoms, 7 bands, 619 irreducible k-points): 27 s on 4 vCPUs (Intel Xeon).", "Together these used 14 vCPU-minutes."]}}